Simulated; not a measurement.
{"formula": "LaPdPt2", "space_group": "P4/mmm", "property": "plasma frequency and Fermi velocity", "method": {"name": "r²SCAN", "program": "The DFT code and BoltzTraP2 26.3.1", "known_error": "In our tests on 28 metals, its plasma frequencies missed the measured ones by 13% in the median and were mostly too high, most of all in the magnets Fe and FeSn, at 1.7 and 2.6 times the measured."}, "notes": ["BoltzTraP2 interpolated the bands from 252 irreducible k-points. The sums over the Fermi surface are at 300 K, without spin–orbit coupling. The plasma frequency is Drude's, unscreened. All electrons are taken to have one mean free path λ, which isn't calculated. Correlations that make electrons heavier are left out."], "caution": "The crystal's structure or ground state is in some doubt; see the notes after the results.", "structure": {"cell": {"a": 4.163, "c": 4.305}, "sites": [["La", "1a", 0, 0, 0], ["Pd", "1c", 0.5, 0.5, 0], ["Pt", "2e", 0, 0.5, 0.5]], "relaxed_in": "r²SCAN", "starting_structure": "a calculated one from the Alexandria database"}, "values": {"plasma_frequency_eV": 4.98, "rms_fermi_velocity_1e5_m_per_s": 7.65, "resistivity_times_mean_free_path_1e-16_ohm_m2": 15.7, "lowest_plasma_frequency_eV": 4.32, "highest_plasma_frequency_eV": 5.28, "resistivity_times_mean_free_path_along_best_axis_1e-16_ohm_m2": 14.0, "resistivity_times_mean_free_path_along_worst_axis_1e-16_ohm_m2": 21.0}, "ground_state": {"method": "r²SCAN", "program": "dft", "energy_above_hull_meV_per_atom": 85, "magnetic_order": "none"}, "notes_on_the_results": {"notes": ["The plasma frequency is 5.28 eV in the ab plane and 4.32 along c, with a root mean square of 4.98. On their own k-mesh, these sums have 0.30 states per eV and atom at the Fermi level.", "The resistivity times λ is 14.0 × 10⁻¹⁶ Ω m² in the ab plane and 21.0 along c, with a harmonic mean of 15.7.", "The remaining notes are on the crystal's structure and ground state.", "Another structure of this formula, one from Alexandria in space group R-3m, lies 82 meV per atom below the crystal."]}, "run_times": {"this_property": ["r²SCAN single point with band energies, 3 runs (4 atoms, 588 k-points): from 6 s (bands at 105 k-points) to 15 s (bands at 320 k-points) on 4 vCPUs, summing to 28 s.", "BoltzTraP2, band interpolation and Boltzmann transport, 2 runs (4 atoms, 5 bands): 11 s (105 irreducible k-points) and 11 s (252 irreducible k-points) on 4 vCPUs (AMD EPYC).", "Together these used 3.3 vCPU-minutes."]}}